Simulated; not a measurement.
{"formula": "NiTiVS4", "space_group": "Cm", "property": "effective masses", "method": {"name": "r²SCAN without spin–orbit coupling or phonons, as the bare bands' conductivity masses, averaged over each edge's carriers at 300 K", "program": "The DFT code and BoltzTraP2 26.3.1", "known_error": "Our tests don't cover masses that fail their checks, or that are from a gap under 0.1 eV."}, "notes": ["The remaining notes are on the crystal's structure and ground state.", "r²SCAN's large moments can open a gap in a chalcogenide or pnictide of Fe, Co or Ni that is really a metal, as FeSe is, though a real gap may also be over twice as wide.", "r²SCAN can choose the wrong magnetic order, or give one to a crystal that really has none."], "caution": "Some of these results are doubtful; see the notes after them.", "structure": {"cell": {"a": 12.567, "b": 3.399, "c": 5.973, "beta": 116.31}, "sites": [["Ni", "2a", 0, 0, 0], ["Ti", "2a", 0.257, 0, 0.286], ["V", "2a", 0.7379, 0, 0.7022], ["S", "2a", 0.1128, 0, 0.4362], ["S", "2a", 0.3665, 0, 0.0151], ["S", "2a", 0.6313, 0, 0.9679], ["S", "2a", 0.884, 0, 0.5468]], "relaxed_in": "r²SCAN", "starting_structure": "a calculated one from the Open Quantum Materials Database"}, "values": {"electron_mass_mₑ": null, "hole_mass_mₑ": null}, "ground_state": {"method": "r²SCAN", "program": "dft", "energy_above_hull_meV_per_atom": 5, "magnetic_order": "antiferromagnetic"}, "notes_on_the_results": {"notes": ["Carrier masses, by BoltzTraP2 on the DFT code's bands in r²SCAN without spin–orbit coupling, whose gap is 0.10 eV. They are averaged over the carriers in all of a band edge's valleys at 300 K, with one relaxation time, and over magnetic domains. The figures in these notes are only a guide, and aren't given as values.", "Electrons: 0.69 mₑ at 22° from the normal to the ab plane, 0.84 along b and 7.97 at 2° from [10−1], with a harmonic mean of 1.08. Their density-of-states mass, with all bands and valleys, is 1.59 mₑ. At the edge's own wavevector, the next band of its spin lies 0.53 eV higher. Among the states within 0.1 eV of the edge, that vertical distance falls to about 0.36 eV.", "Holes: 1.12 mₑ along b, 3.00 at 11° from the normal to the ab plane and 5.34 at 11° from a, with a harmonic mean of 2.13. Their density-of-states mass, with all bands and valleys, is 3.51 mₑ. At the edge's own wavevector, the next band of its spin lies 0.33 eV lower. Among the states within 0.1 eV of the edge, that vertical distance falls to about 0.05 eV.", "The magnetic cell is twice as large as the crystal's primitive cell. That folds the bands, so the next band can be the same one, brought from another wavevector.", "With a gap under 0.1 eV the masses are unsure, since a slight error in the levels could close it, or change a light mass greatly.", "The remaining notes are on the crystal's structure and ground state.", "In its magnetic order, a distortion shifts atoms by up to 0.01 Å, which is averaged out in the structure that is given."]}, "run_times": {"this_property": ["r²SCAN single point with band energies, 6 runs (14 atoms, 432 k-points, spin-polarised): from 51 s (bands at 1 k-point) to 1.9 min (bands at 320 k-points) on 16 vCPUs (AMD EPYC), summing to 6.9 min.", "BoltzTraP2, band interpolation and Boltzmann transport (14 atoms, 10 bands, 643 irreducible k-points): 12 s on 4 vCPUs (Intel Xeon).", "Together these used 1.9 vCPU-hours."]}}